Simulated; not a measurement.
{"formula": "LaMoO4Br", "space_group": "Pc", "property": "Pockels effect", "method": {"name": "r²SCAN perturbation theory for χ⁽²⁾, the Raman tensors, the Born charges and the vibrations at Γ, in a clamped cell at 0 K and at low optical frequency", "program": "The DFT code, with our own scripts for combining those by Veithen, Gonze and Ghosez's formula", "known_error": "In our tests on ten bulk crystals with gaps over 1.5 eV in r²SCAN, a main entry was typically 16% from the measured one and 0.6 to 1.3 times it, but three or four times off against films of AlN and GaN, and other entries were rougher."}, "notes": ["r is in Voigt's notation, with x, y and z along a, b and c. Symmetry gives the entries that aren't listed, and all change sign in the inverted crystal.", "Each largest value is over all polarisations of the light and directions of the field. The field's sense, which isn't given, is the one that makes r positive, and its parts' signs follow that.", "A field E changes the refractive index n by −n³rE/2.", "The electrons' and the ions' parts are given for the six largest entries only.", "The remaining notes are on the crystal's structure and ground state.", "The gap in r²SCAN is typically 20 to 30% too narrow, by our tests."], "values": {"largest_r_pm_per_V": 2.73, "largest_n3r_pm_per_V": 24.9, "largest_n3r_over_the_permittivity_along_the_field_pm_per_V": 1.55, "of_the_largest_r": {"light_polarised": "at θ = 44° from z and φ = 91° from x", "field": "at θ = 67° from z and φ = 90° from x", "electrons_part_pm_per_V": 0.26, "ions_part_pm_per_V": 2.47, "clamped_permittivity_along_the_field": 16.8, "vibrations_that_give_most": [{"frequency_cm-1": 136, "part_pm_per_V": 1.24, "kinetic_energy": "53% on La, 25% on O and 17% on Mo"}]}, "of_the_largest_n3r_over_the_permittivity": {"light_polarised": "at θ = 43° from z and φ = 91° from x", "field": "at θ = 47° from z and φ = 90° from x", "refractive_index": 2.09, "r_pm_per_V": 2.58, "electrons_part_pm_per_V": 0.19, "ions_part_pm_per_V": 2.39, "clamped_permittivity_along_the_field": 15.2, "vibrations_that_give_most": [{"frequency_cm-1": 136, "part_pm_per_V": 0.99, "kinetic_energy": "53% on La, 25% on O and 17% on Mo"}, {"frequency_cm-1": 769, "part_pm_per_V": 0.48, "kinetic_energy": "89% on O and 11% on Mo"}]}, "r_pm_per_V": {"r42": 2.51, "r33": 1.36, "r23": 0.78, "r13": -0.41, "r62": -0.07, "r21": -0.06, "r51": 0.03, "r31": 0.02, "r11": -0.01, "r53": -0.01}, "electrons_parts_pm_per_V": {"r42": 0.29, "r33": -0.33, "r23": 0.28, "r13": 0.17, "r62": -0.02, "r21": -0.02}, "ions_parts_pm_per_V": {"r42": 2.21, "r33": 1.68, "r23": 0.49, "r13": -0.57, "r62": -0.05, "r21": -0.04}, "refractive_indices_for_light_polarised": {"along c": 2.073, "along a": 2.098, "along b": 2.109}}, "structure": {"cell": {"a": 9.854, "b": 5.863, "c": 8.11, "beta": 90.06}, "sites": [["La", "2a", 0, 0.0457, 0], ["La", "2a", 0.4366, 0.4533, 0.2489], ["Mo", "2a", 0.5788, 0.0029, 0.0353], ["Mo", "2a", 0.8578, 0.4933, 0.7851], ["O", "2a", 0.4915, 0.2673, 0.52], ["O", "2a", 0.4952, 0.261, 0.9701], ["O", "2a", 0.5677, 0.0612, 0.2484], ["O", "2a", 0.6839, 0.491, 0.7425], ["O", "2a", 0.7527, 0.0147, 0.4951], ["O", "2a", 0.8683, 0.4372, 0.9985], ["O", "2a", 0.9411, 0.2327, 0.2703], ["O", "2a", 0.9456, 0.239, 0.7211], ["Br", "2a", 0.1903, 0.4985, 0.9974], ["Br", "2a", 0.2462, 0.0009, 0.2475]], "relaxed_in": "r²SCAN", "starting_structure": "a calculated one from the Materials Project"}, "ground_state": {"method": "r²SCAN", "program": "dft", "energy_above_hull_meV_per_atom": 0, "magnetic_order": "none"}, "notes_on_the_results": {"notes": ["The electrons' response keeps r²SCAN's own gap, which is about 2.3 eV on its k-mesh, though a mesh can miss the band edges. The cell is clamped, as above its acoustic resonances, so the part that a piezoelectric strain adds is left out.", "The product n³r is largest for about the same light and field as r."]}, "run_times": {"this_property": ["r²SCAN DFPT Raman tensors and χ⁽²⁾ with their ground state (28 atoms, 36 k-points, further k-points of its own for the field's response): 2.4 min on 16 vCPUs (Intel Xeon).", "r²SCAN DFPT Γ-point phonons, permittivity and Born charges with their ground state (28 atoms, 36 k-points, further k-points of its own for the field's response): 3.2 min on 16 vCPUs (Intel Xeon).", "Together these used 90 vCPU-minutes."]}}